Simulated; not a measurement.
{"formula": "KGaZrCl6", "space_group": "P4_2nm", "property": "effective masses", "method": {"name": "r²SCAN+rVV10 without spin–orbit coupling or phonons, as the bare bands' conductivity masses, averaged over each edge's carriers at 300 K", "program": "The DFT code and BoltzTraP2 26.3.1"}, "notes": ["A carrier's mass is the harmonic mean over directions.", "The distance to the next band is the least at one k-point, among the states within 0.1 eV of the edge.", "Coordinates of k are in the reciprocal axes of the conventional cell.", "The remaining notes are on the crystal's structure and ground state.", "The gap of a halide in r²SCAN+rVV10 is typically 25 to 35% too narrow, by our tests."], "caution": "Some of these results are doubtful; see the notes after them.", "structure": {"cell": {"a": 6.687, "c": 12.519}, "sites": [["K", "2a", 0, 0, 0], ["Ga", "2a", 0, 0, 0.3337], ["Zr", "2a", 0, 0, 0.6614], ["Cl", "4c", 0.1782, 0.1782, 0.514], ["Cl", "4c", 0.1869, 0.1869, 0.7994], ["Cl", "4c", 0.2397, 0.2397, 0.1633]], "relaxed_in": "r²SCAN+rVV10", "starting_structure": "a calculated one from the Alexandria database"}, "values": {"electron_mass_mₑ": 8.2, "electron_masses_by_direction_mₑ": {"in the ab plane": 9.8, "along c": 6.2}, "electron_density_of_states_mass_mₑ": 13, "effective_density_of_conduction_states_at_300_K_per_cm3": 1.2e+21, "conduction_bottom_at": "near k = (0.5, 0.25, 0.5)", "distance_to_the_next_conduction_band_eV": 0.0, "hole_mass_mₑ": 3.0, "hole_masses_by_direction_mₑ": {"in the ab plane": 2.1, "along c": 42}, "hole_density_of_states_mass_mₑ": 7.5, "effective_density_of_valence_states_at_300_K_per_cm3": 5.1e+20, "valence_top_at": "near k = (0.43, 0, 0)", "distance_to_the_next_valence_band_eV": 0.0}, "ground_state": {"method": "r²SCAN+rVV10", "program": "dft", "energy_above_hull_meV_per_atom": 79, "magnetic_order": "none"}, "notes_on_the_results": {"on_the_method": {"known_error": "We have no test on bands as narrow as its electrons' and holes', whose masses depend strongly on the functional, and whose real carriers often hop as small polarons."}}, "run_times": {"this_property": ["r²SCAN+rVV10 single point with band energies, 5 runs (18 atoms, 16 k-points): from 14 s (bands at 18 k-points) to 1.8 min (bands at 320 k-points) on 16 vCPUs (Intel Xeon), summing to 5.3 min.", "r²SCAN+rVV10 single point with band energies (18 atoms, 16 k-points, bands at 2 k-points): 21 s on 4 vCPUs (Intel Xeon).", "BoltzTraP2, band interpolation and Boltzmann transport (18 atoms, 8 bands, 307 irreducible k-points): 4 s on 4 vCPUs (AMD EPYC).", "Together these used 86 vCPU-minutes."]}}